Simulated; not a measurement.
{"formula": "V3W3Mo", "space_group": "P-1", "property": "relaxed structure and formation energy", "method": {"name": "r²SCAN", "program": "our DFT code", "known_error": "On alloys and other crystals with few anions or none in our tests, it missed measured formation enthalpies by 0.05 eV per atom and volumes by 1.5% on average. Its competing phases and elements may have used any of our builds. Put on one zero, their energies agreed within 0.13 meV per atom in nine of ten, but about one magnetic run in fifty ended in another state."}, "notes": ["A learned potential took the relaxation's first steps, and DFT finished it. No distortion of lower symmetry was looked for, except any that an order of spins or orbitals brings, so the crystal may be unstable against one.", "The values with spin–orbit coupling rest on a further run, with no atom moved. All the others leave it out. In our tests on six compounds, our DFT code and VASP differed by 0.01 eV per atom on average in the coupling's effect on the formation energy.", "The hull is built from a list of measured and predicted phases of these elements, in the same method. Most of those were relaxed by a learned potential and then loosely by DFT, which in a few left the potential's cell as it was.", "In our tests the cohesive energies of 22 transition metals missed by 0.4 eV per atom on average, and a compound carries its elements' errors in proportion.", "The states at the Fermi level are averaged over about 0.1 eV.", "A label such as V1 counts that element's sites, in the structure's order.", "The formation energy is relative to bcc V, bcc W and bcc Mo.", "Our list of phases has no other structure of this formula, so none was compared."], "structure": {"cell": {"a": 5.143, "b": 6.704, "c": 6.711, "alpha": 99.04, "beta": 109.96, "gamma": 102.09}, "sites": [["V", "2i", 0.1387, 0.3896, 0.1756], ["V", "2i", 0.1408, 0.8941, 0.6806], ["V", "2i", 0.2842, 0.0345, 0.1064], ["W", "2i", 0.2853, 0.5366, 0.6076], ["W", "2i", 0.4272, 0.1778, 0.5336], ["W", "2i", 0.429, 0.6832, 0.0342], ["Mo", "2i", 0.0012, 0.7533, 0.2473]], "relaxed_in": "r²SCAN", "before_relaxation": {"source": "a calculated one from the Alexandria database", "space_group": "P-1", "cell": {"a": 5.161, "b": 6.75, "c": 6.763, "alpha": 99.04, "beta": 110.25, "gamma": 101.89}, "sites": [["V", "2i", 0.1389, 0.3896, 0.1754], ["V", "2i", 0.1422, 0.894, 0.6811], ["V", "2i", 0.2837, 0.0348, 0.106], ["W", "2i", 0.2856, 0.5368, 0.6076], ["W", "2i", 0.4258, 0.1776, 0.533], ["W", "2i", 0.4284, 0.683, 0.0343], ["Mo", "2i", 0.0015, 0.7532, 0.2476]]}}, "values": {"formation_energy_eV_per_atom": -0.091, "energy_above_hull_meV_per_atom": 14, "cohesive_energy_eV_per_atom": 6.31, "band_gap_eV": 0.0, "states_at_fermi_level_per_eV_per_atom": 0.61, "unenhanced_sommerfeld_coefficient_mJ_per_K2_per_mol_of_atoms": 1.45, "density_g_per_cm3": 12.9, "volume_Å3_per_atom": 14.71, "magnetic_order": "none", "formation_energy_with_spin_orbit_eV_per_atom": -0.08, "band_gap_with_spin_orbit_eV": 0.0, "states_at_fermi_level_with_spin_orbit_per_eV_per_atom": 0.62, "dimensions_of_bonding": 3, "is_polar": false, "nearest_neighbours_Å": {"V–Mo": 2.63, "V–W": 2.64, "W–W": 2.66}, "neighbours": {"V1": "2 Mo at 2.64 and 2.69 Å, 4 V (2 at 2.65 to 2.66 and 2 at 3.05 to 3.08 Å) and 8 W (4 at 2.67 to 2.71 and 4 at 3.08 to 3.12 Å)", "V2": "2 Mo at 2.64 and 2.70 Å, 5 V (3 at 2.65 to 2.71 and 2 at 3.07 to 3.09 Å) and 7 W (3 at 2.68 and 4 at 3.06 to 3.11 Å)", "V3": "2 Mo at 2.63 and 3.06 Å, 5 W (3 at 2.64 to 2.66 and 2 at 3.09 to 3.10 Å) and 7 V (4 at 2.65 to 2.71 and 3 at 3.05 to 3.09 Å)", "W1": "6 W (4 at 2.66 to 2.69 and 2 at 3.10 to 3.12 Å), 6 V (3 at 2.68 to 2.71 and 3 at 3.08 to 3.10 Å) and 2 Mo at 2.70 and 3.11 Å", "W2": "7 V (3 at 2.66 to 2.68 and 4 at 3.08 to 3.12 Å), 4 W (2 at 2.66, 1 at 2.68 and 1 at 2.69 Å) and 3 Mo (1 at 2.70, 1 at 3.06 and 1 at 3.11 Å)", "W3": "7 V (4 at 2.64 to 2.71 and 3 at 3.06 to 3.09 Å), 4 W (3 at 2.66 to 2.72 and 1 at 3.12 Å) and 3 Mo (1 at 2.69, 1 at 3.08 and 1 at 3.12 Å)", "Mo": "6 V (5 at 2.63 to 2.70 and 1 at 3.06 Å) and 8 W (3 at 2.69 to 2.70 and 5 at 3.06 to 3.12 Å)"}, "lowest_mixture_of_other_formulas": [{"formula": "VW2", "space_group": "I4/mmm", "share_of_atoms": 0.643, "formation_energy_eV_per_atom": -0.096, "structure_is_from": "OQMD"}, {"formula": "V3Mo2", "space_group": "R-3m", "share_of_atoms": 0.357, "formation_energy_eV_per_atom": -0.121, "structure_is_by_analogy": true}], "energy_above_that_mixture_meV_per_atom": 14}, "notes_on_the_results": {"notes": ["The relaxed crystal is itself among the listed phases, one from Alexandria.", "No lower state came from starting with parallel or opposed spins."]}, "run_times": {"relaxation_and_ground_state": ["The learned potential PET-OMat, first guess at the structure, which DFT may not use (14 atoms): 12 s on 4 vCPUs (AMD EPYC).", "Our DFT code, r²SCAN single point (14 atoms, 48 k-points, spin-polarised): 29 s on 4 vCPUs (AMD EPYC).", "Our DFT code, r²SCAN single point, 12 runs (14 atoms): from 13 s (175 k-points, light settings) to 35 s (175 k-points, spin-polarised, light settings) on 16 vCPUs, summing to 4.8 min.", "Our DFT code, r²SCAN relaxation (14 atoms, 210 k-points, 6 steps): 28 s on 16 vCPUs (AMD EPYC).", "Our DFT code, r²SCAN single point with band energies (14 atoms, 240 k-points, bands at 554 k-points): 39 s on 16 vCPUs (AMD EPYC).", "Our DFT code, r²SCAN single point with density of states (14 atoms, 96 k-points, 768-point k-mesh for the density of states): 18 s on 16 vCPUs (AMD EPYC).", "Our DFT code, r²SCAN+SOC single point with density of states (14 atoms, 96 k-points, 768-point k-mesh for the density of states): 95 s on 16 vCPUs (AMD EPYC).", "Together these used 2.1 vCPU-hours."]}}